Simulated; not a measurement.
{"film": "amorphous In–Ga oxide (In:Ga = 1:1)", "defect": "two H in an oxygen vacancy", "method": "Plane-wave PAW DFT in VASP 6.6.1, with the potentials In_d, Ga_d_GW, Zn, O and H, at 450 eV, in a periodic amorphous cell of about 72 metal atoms, made self-consistent at the one k-point (¼, ¼, ¼). Each run begins with a rough one in PBEsol, which in a charged cell gives a BRMIX warning, as it starts from neutral atoms. Every run is a single point at a structure that r²SCAN relaxed in our DFT code, in a cell that a learned potential had quenched. A defect's structure is a minimum from a search about one site. It needn't be the lowest there, nor its charge the stable one. The cell has one defect for about 100 O, and a uniform background cancels any charge. Its O are matched to the perfect film's by the least movement, which also names any vacant site, and a distance from the defect is from the nearest of that site and its H. r²SCAN and LAK are meta-GGAs, and HSE06 is a screened hybrid. A shift is a core electron's binding energy, as XPS sees it, less its element's mean in the perfect cell. An initial-state shift has no hole, and is that of the depth of r²SCAN's 1s level, for the metals too. A shift with the hole comes from the cost in total energy of taking an electron from one atom's O 1s, In 3d, Ga 2p or Zn 2p shell and out of the cell, while the valence electrons relax, without spin, and the atoms and the other core electrons are held. That cost less the 1s level's depth is set against its mean over eight O, or two atoms of that metal, drawn at random from the perfect cell, and the difference is added to the initial-state shift. A defect's cell is aligned with the perfect one on the levels of the half of the atoms that lie furthest from the defect. The atoms described are any hydroxyl's O, the nearest metal to any H on metal and, where electrons are trapped, the nearby metal or pair of metals whose spheres gain most s electrons in r²SCAN. Beside an H, those must also match the metals that hold the electrons in our DFT code. If that leaves no O or no metal, the most changed one is added, which is that within 4 Å whose 1s level the defect moves most, up or down. In, Ga and Zn count as bonded to O within 2.65, 2.35 and 2.5 Å, and to H within 2.45, 2.2 and 2.25, and H to O within 1.3.", "film's_making": "The film is modelled by 8 cubic, periodic and stoichiometric cells of 180 atoms, with no surface and no hydrogen of their own. A learned potential cooled each from a melt, at 10 K/ps from 1,900 to 700 K, at no pressure. r²SCAN relaxed the cells to zero pressure, though a cube keeps a shear stress of about 1 GPa, and aged them: it put a vacancy (neutral, and +2) or a proton at each O, or a hydride beside each metal atom, relaxed, undid that and relaxed again, and kept any form that was over 0.04 eV lower with no O–O or metal–metal bond. A wider search can still find lower ones. A sputtered or ALD film isn't made so, and its structure may differ.", "known_errors": "An initial-state shift can have the wrong sign beside a defect: in our first 450 or so defects, r²SCAN's hole added 0.4 to 1.0 eV at a hydroxyl, and took 0.3 to 1.0 eV from a metal with trapped electrons, 0.2 ± 0.1 from a hydride's metal and 0.1 ± 0.2 from an O beside a vacancy. Beside a charged defect that was alone, with no free carriers, the shifts would be roughly 0.2 eV higher for each positive charge and lower for each negative one, which can be 100% of them, and that isn't added. The few drawn atoms leave the zero of the shifts with a hole unsure by about 0.04 eV, or 8% of a shift of 0.5 eV. In five defects' cells, a cutoff of 600 eV or four k-points moved r²SCAN's shifts by at most 0.01 eV, or 2% of their mean size. Between gases, such shifts were within about 5% of those of PySCF with all electrons, though each metal had only two or three gases. No larger cell was tried, and no second code has repeated a film.", "lab_check": "Against hydroxyls' measured O 1s shifts in eight crystalline hydroxides and oxyhydroxides, r²SCAN's were 14% (0.16 eV) off on average, mostly too small, which passes our bar of 25%. LAK's and HSE06's were 12% off. In amorphous InGaZnO₄, ZnGa₂O₄ and ZnAl₂O₄, seven separations of O 1s from a metal's line, less the same in that metal's own oxide, were 92% (0.23 eV) off in r²SCAN, which misses that bar, though the sources themselves scatter by 0.1 to 0.3 eV. The shifts of metal–metal bonds in GaSe and InSe had the right sign and were 33% too small, but are too few for a test. No shift at a vacancy or a hydride was checked.", "series": "XPS shifts: pairs of H in oxygen vacancies in amorphous In–Ga oxide (In:Ga = 1:1)", "cell": {"name": "cell 8, site 73", "atoms_with_no_defect": "In36 Ga36 O108", "side_Å": 13.16, "film's_density_g/cm³": 6.02}, "charge": "+2", "hydrogen_is": "one H on metal and a hydroxyl", "metals_about_the_vacant_site_in_the_perfect_film": "In2Ga", "atoms_within_4_Å_of_the_defect_or_described_below,_by_their_numbers_in_this_cell,_xyz_in_Å": "the vacant site: 0.10 0.07 -0.22; H 179: 0.00 0.00 0.00; H 180: 1.41 -2.59 -0.94; O 106: 1.52 -2.77 0.01; Ga 62: 0.39 -0.19 1.52; O 137: 1.81 -2.32 -2.97; In 12: -2.03 -0.34 -0.85; In 8: 3.34 -1.80 0.69; O 161: -0.84 -1.13 -2.43; O 116: -0.20 -4.79 -0.90; Ga 39: 3.26 -3.47 -2.74; O 86: 4.12 -2.34 -1.35; O 162: -2.57 0.59 0.89; In 33: 1.71 -5.23 -0.08; O 166: 2.26 -0.16 1.78; O 154: 2.76 -5.02 -1.83; O 170: -0.50 0.87 2.74; O 95: 2.64 0.23 -1.64; In 16: 1.21 -0.34 -2.91; In 5: -0.41 -3.33 1.32; O 89: -1.75 -2.45 -0.07; O 99: 0.16 -1.72 2.48; In 30: -1.32 -3.38 -2.01; O 96: -1.89 1.67 -2.14; O 176: -0.12 3.30 0.60; O 121: 2.52 2.46 0.30; In 2: -1.55 2.49 1.98; O 177: 0.79 -4.95 1.77; Ga 42: 1.05 -2.89 -4.58; Ga 64: 2.72 1.61 1.95; O 167: 2.92 -2.92 2.45; In 35: -1.27 3.45 -1.11; Ga 46: 3.25 1.86 -1.27; O 158: -0.75 -3.30 -4.11; O 163: 2.17 -4.52 -4.33", "atoms": [{"line": "O 1s of atom 106", "is": "a hydroxyl's O", "neighbours_(and_how_many_O_each_metal_has)": "In at 2.17 Å (6 O), In at 2.40 Å (5 O), In at 2.47 Å (6 O); H at 0.972 Å", "from_the_defect_Å": 0.97, "in_the_perfect_film": "In at 2.15 Å (6 O), In at 2.15 Å (5 O), In at 2.29 Å (5 O)", "moved_from_there_Å": 0.22, "initial-state_shift_in_r²SCAN_eV": 0.65, "of_which_the_change_from_the_perfect_film_eV": 0.94, "shift_with_the_hole_eV": {"r²SCAN": 1.18, "LAK": 1.34, "HSE06": 1.16}}, {"line": "Ga 2p of atom 62", "is": "the nearest metal to an H on metal", "neighbours": "O at 1.82, 1.84 and 1.89 Å; H at 1.58 Å; nearest metal Ga at 2.98 Å", "from_the_defect_Å": 1.58, "in_the_perfect_film": "O at 1.83, 1.83, 1.84 and 1.89 Å; nearest metal Ga at 2.93 Å", "moved_from_there_Å": 0.08, "initial-state_shift_in_r²SCAN_eV": 0.26, "of_which_the_change_from_the_perfect_film_eV": 0.34, "shift_with_the_hole_eV": {"r²SCAN": 0.14, "LAK": 0.13, "HSE06": 0.12}}], "other_atoms_within_4_Å": {"columns": "the atom (and its neighbours), its distance from the defect in Å, its initial-state shift in r²SCAN, and the change in that from the perfect film, in eV", "rows": ["O 137 (InGa2) 2.08 0.30 0.33", "In 12 (5 O and 1 H, was 6 O) 2.22 0.71 0.56", "In 8 (6 O) 2.64 0.26 0.13", "O 161 (In3Ga) 2.69 1.02 0.46", "O 116 (In2Ga) 2.72 -0.19 0.13", "Ga 39 (5 O) 2.72 -0.14 0.28", "O 86 (In2Ga2) 2.75 0.15 0.24", "O 162 (In2Ga) 2.78 0.00 0.18", "In 33 (6 O, was 5 O) 2.79 -0.39 -0.05", "O 166 (InGa2) 2.88 0.55 0.11", "O 154 (In2Ga) 2.91 -0.40 0.05", "O 170 (InGa2) 2.91 0.08 0.05", "O 95 (InGa, was InGa2) 2.92 -0.07 -0.02", "In 16 (5 O) 2.95 0.81 0.52", "In 5 (5 O) 3.00 0.17 0.20", "O 89 (In4) 3.01 0.71 0.28", "O 99 (In2Ga) 3.02 -0.19 0.10", "In 30 (6 O) 3.03 0.59 0.31", "O 96 (In3Ga) 3.20 0.85 0.23", "O 176 (In3) 3.33 -0.23 0.07", "O 121 (InGa2) 3.44 0.27 -0.09", "In 2 (6 O) 3.54 0.24 0.03", "O 177 (In2Ga) 3.65 -0.15 0.02", "Ga 42 (5 O) 3.67 0.25 0.37", "Ga 64 (4 O) 3.71 -0.14 -0.06", "O 167 (In2Ga) 3.73 -0.25 -0.05", "In 35 (5 O) 3.75 -0.08 0.03", "Ga 46 (4 O) 3.77 0.09 -0.09", "O 158 (In2Ga2) 3.90 0.54 0.56", "O 163 (InGa3) 3.97 0.04 0.23"]}, "initial-state_shifts_in_r²SCAN_of_the_cell's_106_O_other_than_a_hydroxyl's": {"mean_change_from_the_perfect_film_of_the_18_within_4_Å_eV": 0.16, "greatest_eV": {"here": 1.15, "at_the_same_sites_in_the_perfect_film": 0.91}, "number_over_+0.8_eV": {"here": 6, "at_the_same_sites_in_the_perfect_film": 3}}, "rough_addition_to_the_shifts_beside_the_defect_if_it_were_alone,_with_no_background_or_free_carriers,_as_a_point_charge_in_the_film's_calculated_static_permittivity_eV": 0.4, "mean_seconds_for_one_hole_on_16_vCPUs,_with_the_last_two_starting_from_r²SCAN's_orbitals": {"the start in PBEsol": 255, "r²SCAN": 398, "LAK": 496, "HSE06": 2504}, "run_times": ["r²SCAN ground state, with core levels and field gradients, in VASP, 2 runs (180 to 181 atoms): 702 to 772 s each on 16 vCPUs (AMD EPYC, Intel Xeon).", "single points with a core hole in r²SCAN, then LAK, then HSE06, in VASP, 2 runs (181 atoms): 2,780 to 4,528 s each on 16 vCPUs (AMD EPYC, Intel Xeon).", "LAK ground state, with core levels and field gradients, in VASP (181 atoms): 1,242 s on 16 vCPUs (AMD EPYC).", "HSE06 ground state, with core levels and field gradients, in VASP (181 atoms): 3,712 s on 16 vCPUs (AMD EPYC)."]}